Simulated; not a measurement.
{"formula": "CePdAs", "space_group": "P6_3/mmc", "property": "plasma frequency and Fermi velocity", "method": {"name": "r²SCAN", "program": "The DFT code and BoltzTraP2 26.3.1", "known_error": "In our tests on 28 metals, its plasma frequencies missed the measured ones by 13% in the median and were mostly too high, most of all in the magnets Fe and FeSn, at 1.7 and 2.6 times the measured."}, "notes": ["BoltzTraP2 interpolated the bands from 2028 irreducible k-points. The sums over the Fermi surface are at 300 K, without spin–orbit coupling. The plasma frequency is Drude's, unscreened. All electrons are taken to have one mean free path λ, which isn't calculated. Correlations that make electrons heavier are left out.", "These are the figures of the magnetic order that is given, and can change much with that order.", "Where Ce's 4f states lie at the Fermi level, their correlation can make the real velocity and plasma frequency far lower.", "The remaining notes are on the crystal's structure and ground state.", "r²SCAN leaves the 4f electron of trivalent Ce at the Fermi level, which can make an insulator a metal. A partly filled 4f shell has several states in r²SCAN, and a calculation can end in one that is up to 0.1 eV per atom above the lowest.", "r²SCAN can give a metal moments that are too large, or that the real one lacks, and can choose the wrong order."], "caution": "Some of these results are doubtful; see the notes after them.", "values": {"plasma_frequency_eV": 0.66, "rms_fermi_velocity_1e5_m_per_s": 1.79, "resistivity_times_mean_free_path_1e-16_ohm_m2": 259, "lowest_plasma_frequency_eV": 0.59, "highest_plasma_frequency_eV": 0.7, "resistivity_times_mean_free_path_along_best_axis_1e-16_ohm_m2": 250, "resistivity_times_mean_free_path_along_worst_axis_1e-16_ohm_m2": 264, "spin_polarisation_of_current_percent": -14}, "structure": {"cell": {"a": 4.382, "c": 7.859}, "sites": [["Ce", "2a", 0, 0, 0], ["Pd", "2c", "1/3", "2/3", 0.25], ["As", "2d", "1/3", "2/3", 0.75]], "relaxed_in": "r²SCAN", "starting_structure": "a calculated one from the Materials Project"}, "ground_state": {"method": "r²SCAN", "program": "dft", "energy_above_hull_meV_per_atom": 0, "magnetic_order": "ferromagnetic", "kind_of_order_is_decided_in_this_method": false}, "notes_on_the_results": {"notes": ["The plasma frequency is 0.70 eV in the ab plane and 0.59 along c, with a root mean square of 0.66.", "The resistivity times λ is 264 × 10⁻¹⁶ Ω m² in the ab plane and 250 along c, with a harmonic mean of 259.", "The mean plasma frequency is 0.43 eV for the majority spin and 0.50 eV for the minority spin, which add in squares. In these sums the two spins have 0.10 and 0.02 states per eV and atom, with root-mean-square velocities of 1.26 and 3.70 × 10⁵ m/s. With one relaxation time, the current's spin polarisation is 14%, in favour of the minority spin.", "In this method it has few carriers, whose number rests on a slight overlap of the bands, so these figures are only rough.", "The remaining notes are on the crystal's structure and ground state.", "Learned potentials relaxed some other structures of this formula and put them higher, and DFT didn't calculate them, so one may still be lower.", "The magnetic order is undecided, since the lowest states are too close to rank with confidence.", "The ground state's bands, in r²SCAN, touch or overlap only slightly, and that functional can close a real gap."]}, "run_times": {"this_property": ["r²SCAN single point with band energies, 11 runs (6 atoms, 1,008 k-points, spin-polarised): from 35 s (bands at 64 k-points) to 71 s (bands at 819 k-points) on 16 vCPUs (AMD EPYC), summing to 9.5 min.", "BoltzTraP2, band interpolation and Boltzmann transport, 5 runs (6 atoms, 13 bands): from 5 s (135 irreducible k-points) to 39 s (2,028 irreducible k-points) on 4 vCPUs (AMD EPYC), summing to 65 s.", "Together these used 2.6 vCPU-hours."]}}